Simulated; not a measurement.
{"formula": "Rb2CeAc2O6", "space_group": "C2/m", "property": "Bader charges", "method": {"name": "r²SCAN, with Bader's analysis of the density", "program": "our DFT code", "known_error": "In our tests on over 100 crystals, our DFT code's and VASP's mean charges of an element differed by 0.01 e in the median, and by about 0.3 e at most, in perchlorates, where our DFT code's match a calculation with all the electrons."}, "notes": ["A Bader charge is not an oxidation state: in a salt it's usually smaller, and in an alloy it also counts how the atoms share the space.", "Our own script averages the atoms' charges, and gives any maximum of the density on a bond between two like atoms of a non-metal or metalloid to those atoms.", "The values leave out spin–orbit coupling.", "The remaining notes are on the crystal's structure and ground state.", "The gap in r²SCAN is typically 20 to 30% too narrow, by our tests.", "With spin–orbit coupling a gap in r²SCAN is usually too narrow, so it needn't be nearer the real one than the gap without."], "structure": {"cell": {"a": 6.566, "b": 11.241, "c": 6.908, "beta": 106.5}, "sites": [["Rb", "4g", 0, 0.1617, 0], ["Ce", "2c", 0, 0, 0.5], ["Ac", "4h", 0, 0.3355, 0.5], ["O", "4i", 0.2406, 0, 0.3271], ["O", "8j", 0.2011, 0.1592, 0.6668]], "relaxed_in": "r²SCAN", "starting_structure": "a calculated one from the Alexandria database"}, "values": {"mean_charges_e": {"Rb": 0.83, "Ce": 2.28, "Ac": 2.2, "O": -1.39}, "mean_basin_volumes_Å3": {"Rb": 27.8, "Ce": 16.6, "Ac": 23.5, "O": 18.6}}, "ground_state": {"method": "r²SCAN", "program": "our DFT code", "energy_above_hull_meV_per_atom": 67, "magnetic_order": "none"}, "notes_on_the_results": {"notes": ["The basins leave out 6% of the cell, where the density is under 0.001 electrons per bohr³."]}, "run_times": {"this_property": ["Our DFT code, r²SCAN single point with Bader charges (11 atoms, 180 k-points): 52 s on 4 vCPUs (Intel Xeon)."]}}